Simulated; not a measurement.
{"formula": "Sc3Co8In", "space_group": "P3m1", "property": "electric field gradients and quadrupole couplings", "method": {"name": "r²SCAN", "program": "dft", "known_error": "In our tests on 74 crystals, none a known magnet or with a U, 83 quadrupole couplings lay typically 10% from the measured ones, but small ones can be far off, and in four salts with nearly degenerate d orbitals Fe's Mössbauer splittings were mostly 1.6 to 3 times too large."}, "notes": ["The gradients are for atoms at rest. Vzz is the tensor's principal value of largest size. A coupling is the size of eQVzz/h, for the isotope's tabulated quadrupole moment Q (Stone, IAEA, INDC(NDS)-0833, 2021). A site's number counts its element's sites in the structure's order.", "Spin–orbit coupling is left out, which can move the gradients at and beside In. In our tests it moved some heavy elements' by next to nothing, and Bi's in Bi₂Se₃ by over half.", "The gradients are those of the magnetic state, whose order, uneven filling of the orbitals or slight distortion can give a site a gradient or an asymmetry that the structure's symmetry forbids. Where it makes a site's atoms differ, the largest is given. An NQR line leaves out the hyperfine field of that order, which would split it.", "The remaining notes are on the crystal's structure and ground state.", "r²SCAN puts the magnetic metals Cr, Fe and Co too low in energy beside many of their compounds, so one that has been made can seem unstable, most of all where that element is among its competing phases.", "r²SCAN can give a metal moments that are too large, or that the real one lacks, and can choose the wrong order."], "caution": "Some of these results are doubtful; see the notes after them.", "structure": {"cell": {"a": 4.852, "c": 8.108}, "sites": [["Sc", "1a", 0, 0, 0], ["Sc", "1a", 0, 0, 0.3788], ["Sc", "1b", "1/3", "2/3", 0.5133], ["Co", "1c", "2/3", "1/3", 0.4382], ["Co", "1c", "2/3", "1/3", 0.9458], ["Co", "3d", 0.4989, 0.5011, 0.1934], ["Co", "3d", 0.8341, 0.1659, 0.6901], ["In", "1b", "1/3", "2/3", 0.8814]], "relaxed_in": "r²SCAN", "starting_structure": "a calculated one from the Alexandria database"}, "values": {"sites": {"Sc1": {"Vzz_1e21_V_per_m2": -0.16, "asymmetry": 0.0, "isotope": "45Sc", "quadrupole_coupling_size_MHz": 0.869, "highest_NQR_line_MHz": 0.186}, "Sc2": {"Vzz_1e21_V_per_m2": -0.63, "asymmetry": 0.0, "isotope": "45Sc", "quadrupole_coupling_size_MHz": 3.35, "highest_NQR_line_MHz": 0.718}, "Sc3": {"Vzz_1e21_V_per_m2": 0.15, "asymmetry": 0.0, "isotope": "45Sc", "quadrupole_coupling_size_MHz": 0.823, "highest_NQR_line_MHz": 0.176}, "Co1": {"Vzz_1e21_V_per_m2": -5.21, "asymmetry": 0.0, "isotope": "59Co", "quadrupole_coupling_size_MHz": 52.9, "highest_NQR_line_MHz": 11.3}, "Co2": {"Vzz_1e21_V_per_m2": -3.81, "asymmetry": 0.0, "isotope": "59Co", "quadrupole_coupling_size_MHz": 38.7, "highest_NQR_line_MHz": 8.29}, "Co3": {"Vzz_1e21_V_per_m2": -2.3, "asymmetry": 0.33, "isotope": "59Co", "quadrupole_coupling_size_MHz": 23.3, "highest_NQR_line_MHz": 4.94}, "Co4": {"Vzz_1e21_V_per_m2": -3.01, "asymmetry": 0.4, "isotope": "59Co", "quadrupole_coupling_size_MHz": 30.5, "highest_NQR_line_MHz": 6.43}, "In": {"Vzz_1e21_V_per_m2": 1.56, "asymmetry": 0.0, "Vzz_axis": "along c (towards a neighbouring Sc)", "isotope": "115In", "quadrupole_coupling_size_MHz": 29.1, "highest_NQR_line_MHz": 4.84}}}, "ground_state": {"method": "r²SCAN", "program": "dft", "energy_above_hull_meV_per_atom": 3, "magnetic_order": "ferromagnetic"}, "notes_on_the_results": {"notes": ["At In, a coarser mesh of k-points changes the gradient by 8%.", "By Löwdin's projections, In's p orbital along the axis of Vzz holds 0.96 electrons, and the two across it 0.97 each on average. These counts move charge from anions to cations, so they compare only between sites with like neighbours, and to about 0.03 electron. In our tests an imbalance of under 0.2 electron followed the gradient poorly.", "At Sc1, Sc2, Sc3, Co1, Co2, Co3 and Co4, a coarser mesh of k-points may change the gradient by up to a quarter, or by 0.04 × 10²¹ V/m² where it is small."]}, "run_times": {"this_property": ["r²SCAN single point with electric field gradients, 2 runs (12 atoms, spin-polarised): 79 s (600 k-points) and 2.3 min (1,352 k-points) on 16 vCPUs (AMD EPYC).", "r²SCAN single point (12 atoms, 600 k-points, spin-polarised): 74 s on 16 vCPUs (AMD EPYC).", "Together these used 77 vCPU-minutes."]}}